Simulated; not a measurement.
{"formula": "Hf4Co2Ga5", "space_group": "P2/m", "property": "altermagnetism and spin splitting", "method": {"name": "r²SCAN", "program": "dft", "known_error": "Its classing of a given order agreed with a second analysis for all 137 antiferromagnets in our tests, so it is as sure as the calculated order and structure."}, "notes": ["In the calculated order, spins are opposed in all of the Co–Co pairs at 2.56 Å and in none at 3.16 Å. The real crystal's pattern can be another.", "The values leave out spin–orbit coupling.", "The remaining notes are on the crystal's structure and ground state.", "r²SCAN puts the magnetic metals Cr, Fe and Co too low in energy beside many of their compounds, so one that has been made can seem unstable, most of all where that element is among its competing phases.", "r²SCAN can give a metal moments that are too large, or that the real one lacks, and can choose the wrong order."], "values": {"is_altermagnet": false, "largest_spin_moment_within_a_sphere_μB": 0.84}, "structure": {"cell": {"a": 6.779, "b": 3.162, "c": 8.643, "beta": 94.37}, "sites": [["Hf", "2m", 0.2676, 0, 0.5559], ["Hf", "2m", 0.3291, 0, 0.1325], ["Co", "2n", 0.429, 0.5, 0.3586], ["Ga", "1b", 0, 0.5, 0], ["Ga", "2n", 0.0519, 0.5, 0.3115], ["Ga", "2n", 0.3203, 0.5, 0.8449]], "relaxed_in": "r²SCAN", "starting_structure": "a calculated one from the Alexandria database"}, "ground_state": {"method": "r²SCAN", "program": "dft", "energy_above_hull_meV_per_atom": 86, "magnetic_order": "antiferromagnetic"}, "notes_on_the_results": {"notes": ["It isn't an altermagnet, since a translation takes one spin's atoms to the other's, which makes the two spins' bands the same at every k-point. None of the orders that were searched is one."]}}